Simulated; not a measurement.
{"formula": "CdS0.114Se0.886", "space_group": "P6_3mc", "property": "random alloy", "of": {"alloy": "CdS1-xSex", "x": 0.886}, "method": {"name": "r²SCAN+rVV10 on a special quasirandom cell of 88 atoms, at 0 K and without the entropy of mixing; the gap is HSE06's without spin–orbit coupling, self-consistent on one k-point, plus what a dense mesh adds in the end members, and with degenerate band edges averaged", "program": "The DFT code, and icet 4.0 for the arrangement", "known_error": "In our tests on 14 alloys of tetrahedral semiconductors, the gap (with spin–orbit coupling, where that was calculated) was on average 0.2 eV narrower than the measured one (mostly at low temperature); outside the nitrides the bowing was on average 0.1 eV off, and usually too small; and six alloys' interaction parameters lay on average 0.03 eV from those fitted to phase diagrams, usually above."}, "notes": ["The distances are means over each shared site's 4 nearest atoms.", "The formation energy is relative to hcp Cd, orthorhombic S₈ and trigonal Se.", "Our list of phases has no other structure of this formula, so none was compared."], "values": {"band_gap_eV": 1.64, "band_gap_with_spin_orbit_eV": 1.53, "gap_type": "direct", "valence_top_at": "Γ", "conduction_bottom_at": "Γ", "bowing_at_this_x_eV": 0.18, "end_members_gaps_in_this_structure_eV": {"CdS": 2.23, "CdSe": 1.58}, "mixing_energy_meV_per_atom": 1.5, "interaction_parameter_eV_per_shared_site": 0.03, "formation_energy_eV_per_atom": -0.732, "density_g_per_cm3": 5.52, "volume_Å3_per_atom": 28.0, "volume_above_vegards_law_percent": -0.1, "mean_nearest_neighbour_distances_Å": {"Cd–S": 2.55, "Cd–Se": 2.64}}, "structure": {"cell": {"a": 4.296, "c": 7.007}, "sites": [["Cd", "2b", "1/3", "2/3", 0], [{"S": 0.114, "Se": 0.886}, "2b", "1/3", "2/3", 0.3759]], "relaxed_in": "r²SCAN+rVV10", "starting_structure": "one between the relaxed CdS and CdSe, both begun in the structure of CdS, which is a measured one from the Crystallography Open Database"}, "ground_state": {"method": "r²SCAN+rVV10", "program": "dft", "energy_above_hull_meV_per_atom": 2}, "notes_on_the_results": {"notes": ["The gap with spin–orbit coupling is HSE06's, less the 0.11 eV that the coupling takes from r²SCAN+rVV10's gap in this cell.", "The structure is the supercell's average, in CdS's symmetry, and the atoms lie up to 0.13 Å from its sites. A learned potential took the relaxation's first steps, and DFT finished it."]}, "run_times": {"this_property": ["r²SCAN+rVV10 single point, 6 runs (4 atoms): from 6 s (486 k-points) to 24 s (176 k-points) on 4 vCPUs, summing to 82 s.", "r²SCAN+rVV10 relaxation, 2 runs (4 atoms, 4 steps): 13 s (108 k-points) and 16 s (144 k-points) on 4 vCPUs.", "r²SCAN+rVV10 relaxation (88 atoms, 2×2×2 k-mesh, 3 steps): 12 min on 16 vCPUs (AMD EPYC).", "r²SCAN+rVV10 single point with band energies, 6 runs (4 atoms): from 4 s (108 k-points, bands at 3 k-points) to 14 s (22 k-points, bands at 1 k-point) on 4 vCPUs, summing to 53 s.", "r²SCAN+rVV10 single point with band energies (88 atoms, 1 k-point, bands at 1 k-point): 91 s on 16 vCPUs (AMD EPYC).", "The learned potential PET-MAD, first guess at the structure, which DFT may not use (4 atoms): 13 s on 4 vCPUs (AMD EPYC).", "The learned potential PET-MAD, relaxations of the shaken end members, with the choice of their supercell (88 atoms): 45 s on 4 vCPUs (AMD EPYC).", "HSE06 single point with band energies, 4 runs (4 atoms, bands at 1 k-point): from 12 s (144 k-points) to 32 s (22 k-points) on 16 vCPUs (AMD EPYC), summing to 75 s.", "icet and the learned potential PET-MAD, search for a special quasirandom structure, and its relaxation to start DFT from (88 atoms): 42 s on 4 vCPUs (AMD EPYC).", "r²SCAN+rVV10+SOC single point with band energies, 2 runs (4 atoms, 22 k-points, bands at 1 k-point): 29 to 38 s each on 4 vCPUs (Intel Xeon).", "r²SCAN+rVV10+SOC single point with band energies (88 atoms, 1 k-point, bands at 1 k-point): 30 min on 32 vCPUs (Intel Xeon).", "HSE06 single point with unfolded bands (88 atoms, 1 k-point, bands at 1 k-point): 52 min on 32 vCPUs (Intel Xeon).", "Together these used 48 vCPU-hours.", "Its runs, timed or not, include those on its pure end members."]}}